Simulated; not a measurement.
{"formula": "Ga2SbOCl7", "space_group": "P2_1/m", "property": "relaxed structure and formation energy", "method": {"name": "r²SCAN+rVV10", "program": "dft", "known_error": "On crystals of molecules or chains in our tests, it missed measured formation enthalpies by 0.07 eV per atom and volumes by 3% on average. Its competing phases and elements may have used any of our builds. Put on one zero, their energies agreed within 0.13 meV per atom in nine of ten, but about one magnetic run in fifty ended in another state."}, "notes": ["A learned potential took the relaxation's first steps, and DFT finished it. No distortion of lower symmetry was looked for, except any that an order of spins or orbitals brings, so the crystal may be unstable against one.", "The values with spin–orbit coupling rest on a further run, with no atom moved. All the others leave it out.", "The hull is built from a list of measured and predicted phases of these elements, in the same method. Most of those were relaxed by a learned potential and then loosely by DFT, which in a few left the potential's cell as it was.", "The cohesive energy is relative to free atoms, and not to free molecules.", "A label such as Cl1 counts that element's sites, in the structure's order.", "Our list of phases has no other structure of this formula, so none was compared.", "In a crystal of molecules, the gap in r²SCAN+rVV10 was typically 35 to 45% narrower than by G₀W₀ in our tests."], "structure": {"cell": {"a": 6.653, "b": 14.335, "c": 6.856, "beta": 117.08}, "sites": [["Ga", "4f", 0.1723, 0.1304, 0.0055], ["Sb", "2e", 0.3099, 0.25, 0.6731], ["O", "2e", 0.2153, 0.25, 0.9181], ["Cl", "2e", 0.9391, 0.25, 0.3964], ["Cl", "4f", 0.1758, 0.6077, 0.0791], ["Cl", "4f", 0.264, 0.0673, 0.7581], ["Cl", "4f", 0.4159, 0.1145, 0.3425]], "relaxed_in": "r²SCAN+rVV10", "before_relaxation": {"source": "a calculated one from the Materials Cloud three-dimensional crystals database, as copied in the data set Massive Atomic Diversity", "space_group": "P2_1/m", "cell": {"a": 6.732, "b": 14.757, "c": 6.791, "beta": 115.57}, "sites": [["Ga", "4f", 0.1665, 0.1333, 0.0072], ["Sb", "2e", 0.3108, 0.25, 0.671], ["O", "2e", 0.2059, 0.25, 0.9167], ["Cl", "2e", 0.9517, 0.25, 0.3951], ["Cl", "4f", 0.1723, 0.6052, 0.075], ["Cl", "4f", 0.274, 0.0733, 0.7651], ["Cl", "4f", 0.4044, 0.1178, 0.3426]]}}, "values": {"formation_energy_eV_per_atom": -1.39, "energy_above_hull_meV_per_atom": 2, "cohesive_energy_eV_per_atom": 3.29, "band_gap_eV": 4.28, "gap_is_direct": false, "least_direct_gap_eV": 4.33, "density_g_per_cm3": 3.0, "volume_Å3_per_atom": 26.46, "magnetic_order": "none", "formation_energy_with_spin_orbit_eV_per_atom": -1.387, "band_gap_with_spin_orbit_eV": 4.2, "least_direct_gap_with_spin_orbit_eV": 4.25, "dimensions_of_bonding": 0, "is_polar": false, "nearest_neighbours_Å": {"Ga–O": 1.88, "Sb–O": 2.04, "Ga–Cl": 2.14, "Sb–Cl": 2.33}, "neighbours": {"Ga": "1 O at 1.88 Å and 3 Cl (1 at 2.14, 1 at 2.15 and 1 at 2.24 Å) [GaOCl₃, with angles of 90 to 118°]", "Sb": "1 O at 2.04 Å and 3 Cl (1 at 2.33 and 2 at 2.73 Å) [SbOCl₃, all to one side, with angles of 74, 90, 93 and 147°; 2 more Cl at 3.30 Å]", "O": "2 Ga at 1.88 Å and 1 Sb at 2.04 Å", "Cl1": "1 Sb at 2.33 Å", "Cl2 and Cl4": "1 Ga at 2.14 to 2.15 Å", "Cl3": "1 Ga at 2.24 Å and 1 Sb at 2.73 Å (Ga–Cl–Sb 83°)"}, "shortest_distances_of_other_pairs_Å": {"Ga–Sb": 3.3, "Ga–Ga": 3.43}, "lowest_mixture_of_other_formulas": [{"formula": "GaSbCl6", "space_group": "P2_1/c", "share_of_atoms": 0.727, "formation_energy_eV_per_atom": -1.24, "structure_is_from": "the Materials Project"}, {"formula": "GaOCl", "space_group": "Pca2_1", "share_of_atoms": 0.273, "formation_energy_eV_per_atom": -1.798, "structure_is_from": "the Materials Project"}], "energy_above_that_mixture_meV_per_atom": 2}, "notes_on_the_results": {"notes": ["Through its 1 O and 3 Cl, Ga shares an edge with 1 Sb, and a corner with 1 Ga (Ga–O–Ga 131°). Through its 1 O and 3 Cl, Sb shares edges with 2 Ga.", "The strongest bonds, judged by their lengths, form separate Ga₂SbOCl₇ groups, and the shortest contact between those is Sb–Cl at 3.30 Å.", "The formation energy is relative to α-Ga, rhombohedral Sb, O₂ molecules and Cl₂ molecules.", "No moments survive from a start with parallel spins.", "The band gap is indirect, from Γ to a point near k = (0.27, 0, −0.1). At their nearest, the two edges' k-points lie 0.25 Å⁻¹ apart. The least direct gap lies at a point near k = (0.14, 0, −0.01). Here k is in the reciprocal axes of the conventional cell."]}, "run_times": {"relaxation_and_ground_state": ["The learned potential PET-MAD, first guess at the structure, which DFT may not use (22 atoms): 17 s on 4 vCPUs (AMD EPYC).", "r²SCAN+rVV10 single point (22 atoms, 16 k-points, spin-polarised): 13 s on 16 vCPUs (AMD EPYC).", "r²SCAN+rVV10 single point (22 atoms, 12 k-points): 14 s on 4 vCPUs (AMD EPYC).", "r²SCAN+rVV10 relaxation, 2 runs (22 atoms): 19 s (16 k-points, 9 steps) and 19 s (80 k-points, 2 steps) on 16 vCPUs (AMD EPYC).", "r²SCAN+rVV10 single point with band energies, 4 runs (22 atoms, 16 k-points): from 7 s (bands at 16 k-points) to 19 s (bands at 55 k-points) on 16 vCPUs (AMD EPYC), summing to 46 s.", "r²SCAN+rVV10+SOC single point with band energies (22 atoms, 12 k-points, bands at 15 k-points): 22 s on 16 vCPUs (AMD EPYC).", "Together these used 34 vCPU-minutes."]}}